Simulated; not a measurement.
{"material": "amorphous Hf₀.₇Ga₀.₃O₁.₈₅ on Si₃Ge", "family": "amorphous insulators on silicon, germanium and other cubic channels", "design": {"channel": "Si3Ge", "host": "Hf", "guest": "Ga", "share": 0.3, "nitrogen": 0}, "what": "one periodic stack of amorphous Hf₀.₇Ga₀.₃O₁.₈₅ and Si₃Ge(001), with two interfaces", "formula": "Ga12Hf28Ge24O90Si64", "method": "A stack is periodic, with two abrupt interfaces on Si₃Ge(001), and has no native oxide, interlayer, hydrogen or fixed charge. The insulator has just enough extra anions to take the electrons of the faces' cut bonds. The channel is an unstrained, ordered cell of eight atoms, and not a random alloy. The insulator was melted and quenched between the faces by the learned potential PET-MAD, with every mass set to 25 u, under restraints that keep the channel whole, its back bonds free of anions, the anions apart and the film unpolarised. Then r²SCAN relaxed it for up to about eight steps at one k-point, with the channel's inner planes held, and lined up the two sides by the potentials at their atoms. The insulator's edges are medians over 6 cells of the glass alone, which PET-MAD quenched and r²SCAN relaxed. They are from PBE0 with 1/ε∞ of exact exchange, in one snapshot of PET-MAD's zero-point and 300 K vibrations. The channel's edges are HSE06's at r²SCAN's lattice, with the valence edge raised as spin–orbit coupling raises r²SCAN's. The code is our DFT code, but for the channel's lattice and spin–orbit shift and the glass's ε∞, which are VASP's.", "check_against_measurements": {"summary": "This method failed its check, against internal photoemission from one group on 12 channels and photoemission from seven groups on silicon. Between channels, a change in the insulator's conduction edge over the channel's valence edge was 0.68 eV off (root mean square), where 0.5 was allowed and predicting no change gives 0.70. A change of insulator was 0.69 eV off for electrons, against 0.64, and 0.87 for holes, against 0.92. Without silica, both were about twice as far off as predicting no change. Against internal photoemission, the conduction edges of insulators other than silica lay 0.5 eV too low on silicon, on average, and 0.5 eV too high on germanium. Barriers for holes were 0.7 eV too high on average, and Al₂O₃'s and HfO₂'s on silicon 0.9 to 2.3 eV too high. Nine of the alloy channels weren't compared, SiGe among them. The channel's gap, which the barrier for electrons subtracts, is unchecked, as are the density, the permittivity and the bonds.", "properties": {}}, "caveats": ["The potential feels no long-range field, and it sets where the ions near the interface end up, and so the interface's dipole. Melting eight pairs again in r²SCAN moved their mean barriers by up to 0.7 eV, and the standard errors leave that out.", "A stack has a gap if r²SCAN gives it over 0.3 eV at its one k-point. The others are averaged in, and the mean is unsound if they are the majority.", "By our own rule, a cell is partly crystallised if its cations' strongest Bragg peak is over half a perfect crystal's. Glassy ones have 0.15 to 0.4 of it, and some lie between.", "The hybrid's gaps of these glasses can miss those of real films by about 2 eV either way. Silica's is 9.9 eV against a measured 8.9 (Afanas'ev and Stesmans, 2000)."], "against_photoemission": "This very pair wasn't compared. In the check's HfO₂ on Si, the insulator's conduction edge over the channel's valence edge is 0.65 eV below the median of 3 series of measurements (whose values span 0.1 eV), and the barrier for holes is 1.12 eV above the median of 6 series of measurements (whose values span 0.6 eV). In the check's Hf₀.₇Si₀.₃O₂ on Si, the insulator's conduction edge over the channel's valence edge is 0.37 eV below the median of 2 series of measurements (whose values span 0.5 eV), and the barrier for holes is 1.20 eV above the median of 2 series of measurements (whose values span 0.6 eV). In the check's Hf₀.₉Si₀.₁O₂ on Si, the insulator's conduction edge over the channel's valence edge is 0.25 eV below one group's measured value, and the barrier for holes is 0.63 eV above one group's measured value. This design may miss by another amount.", "this_stack": {"electron_barrier_ev": 2.614, "hole_barrier_ev": 2.438, "r2scan_gap_at_one_k_point_ev": 0.038}, "mean_of_all_stacks": {"electron_barrier_ev": 1.527, "hole_barrier_ev": 3.525, "percent_with_a_gap": 70.0}, "partly_crystallised": false, "strongest_bragg_peak_of_the_cations": 0.359, "mean_atom_of_the_channel_faces": {"bonds_to_insulator_anions": 2.062, "bonds_to_insulator_cations": 0.0, "bonds_along_the_face": 0.0, "share_with_under_four_bonds": 0.0}, "largest_force_left_ev_angstrom": 0.118, "quench_ps": 14.1, "structure_from_learned_potential": {"lattice_angstrom": [[10.99, 0.0, 0.0], [0.0, 10.99, 0.0], [0.0, 0.0, 31.034]], "sites_fractional": [["Si", 0.0179, 0.0288, 0.4469], ["Si", 0.2332, 0.2211, 0.4385], ["Si", 0.9769, 0.4921, 0.4475], ["Si", 0.2686, 0.7753, 0.4457], ["Si", 0.4747, 0.9806, 0.4419], ["Si", 0.7801, 0.2791, 0.4412], ["Si", 0.5225, 0.5257, 0.4512], ["Si", 0.7293, 0.7247, 0.4376], ["Ge", 0.1211, 0.3779, 0.4027], ["Si", 0.3736, 0.1187, 0.3952], ["Ge", 0.1177, 0.8745, 0.4022], ["Si", 0.3781, 0.6285, 0.4034], ["Ge", 0.6208, 0.3785, 0.4024], ["Si", 0.8824, 0.1322, 0.3989], ["Ge", 0.6175, 0.8714, 0.3981], ["Si", 0.8724, 0.6176, 0.3966], ["Si", 0.003, 0.2538, 0.354], ["Ge", 0.2447, 0.9942, 0.3531], ["Si", 0.9973, 0.7489, 0.3555], ["Ge", 0.2525, 0.5016, 0.3572], ["Si", 0.4995, 0.2506, 0.3555], ["Ge", 0.7519, 0.0021, 0.3559], ["Si", 0.4957, 0.7457, 0.354], ["Ge", 0.7464, 0.4962, 0.3529], ["Si", 0.1236, 0.1264, 0.3099], ["Si", 0.3764, 0.3736, 0.3099], ["Si", 0.1236, 0.6264, 0.3099], ["Si", 0.3764, 0.8736, 0.3099], ["Si", 0.6236, 0.1264, 0.3099], ["Si", 0.8764, 0.3736, 0.3099], ["Si", 0.6236, 0.6264, 0.3099], ["Si", 0.8764, 0.8736, 0.3099], ["Si", 0.9986, 0.0014, 0.2666], ["Si", 0.2514, 0.2486, 0.2666], ["Si", 0.9986, 0.5014, 0.2666], ["Si", 0.2514, 0.7486, 0.2666], ["Si", 0.4986, 0.0014, 0.2666], ["Si", 0.7514, 0.2486, 0.2666], ["Si", 0.4986, 0.5014, 0.2666], ["Si", 0.7514, 0.7486, 0.2666], ["Ge", 0.1236, 0.3736, 0.2223], ["Si", 0.3764, 0.1264, 0.2223], ["Ge", 0.1236, 0.8736, 0.2223], ["Si", 0.3764, 0.6264, 0.2223], ["Ge", 0.6236, 0.3736, 0.2223], ["Si", 0.8764, 0.1264, 0.2223], ["Ge", 0.6236, 0.8736, 0.2223], ["Si", 0.8764, 0.6264, 0.2223], ["Si", 0.9986, 0.2486, 0.1771], ["Ge", 0.2514, 0.0014, 0.1771], ["Si", 0.9986, 0.7486, 0.1771], ["Ge", 0.2514, 0.5014, 0.1771], ["Si", 0.4986, 0.2486, 0.1771], ["Ge", 0.7514, 0.0014, 0.1771], ["Si", 0.4986, 0.7486, 0.1771], ["Ge", 0.7514, 0.5014, 0.1771], ["Si", 0.1236, 0.1264, 0.1328], ["Si", 0.3764, 0.3736, 0.1328], ["Si", 0.1236, 0.6264, 0.1328], ["Si", 0.3764, 0.8736, 0.1328], ["Si", 0.6236, 0.1264, 0.1328], ["Si", 0.8764, 0.3736, 0.1328], ["Si", 0.6236, 0.6264, 0.1328], ["Si", 0.8764, 0.8736, 0.1328], ["Si", 0.0001, 0.0023, 0.0894], ["Si", 0.2534, 0.2482, 0.0879], ["Si", 0.005, 0.4989, 0.0885], ["Si", 0.2522, 0.7434, 0.0889], ["Si", 0.5039, 0.0014, 0.0883], ["Si", 0.7504, 0.2474, 0.0876], ["Si", 0.5049, 0.4991, 0.089], ["Si", 0.7494, 0.7477, 0.0899], ["Ge", 0.1271, 0.3689, 0.0411], ["Si", 0.3909, 0.1356, 0.044], ["Ge", 0.1177, 0.8658, 0.0468], ["Si", 0.3815, 0.6225, 0.0441], ["Ge", 0.611, 0.358, 0.0424], ["Si", 0.8841, 0.1269, 0.0429], ["Ge", 0.6263, 0.8694, 0.0431], ["Si", 0.8751, 0.6242, 0.0476], ["Si", 0.9843, 0.2656, 0.9954], ["Ge", 0.2628, 0.9886, 0.0072], ["Si", 0.9844, 0.752, 0.0017], ["Ge", 0.2848, 0.4714, 0.9958], ["Si", 0.4877, 0.2264, 0.9807], ["Ge", 0.7858, 0.9709, 0.9983], ["Si", 0.4809, 0.7654, 0.9994], ["Ge", 0.7697, 0.4742, 0.0035], ["O", 0.0682, 0.5529, 0.712], ["O", 0.0057, 0.4632, 0.9], ["Ga", 0.0528, 0.753, 0.8414], ["Hf", 0.4244, 0.1175, 0.8315], ["Hf", 0.8415, 0.8792, 0.5247], ["O", 0.32, 0.969, 0.5726], ["Hf", 0.5074, 0.4146, 0.6789], ["O", 0.4272, 0.5598, 0.6557], ["O", 0.5348, 0.4621, 0.9052], ["O", 0.629, 0.2391, 0.9646], ["O", 0.8827, 0.3664, 0.9804], ["O", 0.538, 0.2322, 0.8652], ["Ga", 0.6949, 0.3229, 0.5831], ["Hf", 0.878, 0.0473, 0.8085], ["O", 0.6576, 0.5845, 0.6826], ["O", 0.3111, 0.0538, 0.6584], ["O", 0.8818, 0.7689, 0.7115], ["O", 0.6267, 0.6356, 0.4648], ["Hf", 0.8143, 0.9348, 0.6908], ["O", 0.9943, 0.0298, 0.8854], ["Hf", 0.157, 0.4154, 0.8582], ["O", 0.8228, 0.9408, 0.7597], ["O", 0.263, 0.24, 0.5718], ["O", 0.4604, 0.1218, 0.7216], ["Hf", 0.3316, 0.6953, 0.8492], ["O", 0.7164, 0.7881, 0.8898], ["Hf", 0.635, 0.6265, 0.9077], ["O", 0.6688, 0.7968, 0.5396], ["O", 0.1965, 0.8147, 0.8215], ["O", 0.9897, 0.7531, 0.8981], ["Hf", 0.5984, 0.8568, 0.8398], ["O", 0.782, 0.183, 0.785], ["Ga", 0.3358, 0.2145, 0.6976], ["Hf", 0.867, 0.8996, 0.8988], ["O", 0.1307, 0.1242, 0.4558], ["O", 0.3194, 0.271, 0.4763], ["O", 0.162, 0.4106, 0.7906], ["O", 0.1817, 0.174, 0.7166], ["Hf", 0.347, 0.3477, 0.5316], ["O", 0.4916, 0.2228, 0.5546], ["O", 0.7626, 0.5364, 0.9501], ["Hf", 0.8448, 0.7554, 0.7764], ["O", 0.5389, 0.0228, 0.6182], ["O", 0.751, 0.0128, 0.8604], ["O", 0.4145, 0.7067, 0.5572], ["O", 0.2849, 0.0627, 0.8743], ["Ga", 0.0756, 0.615, 0.9194], ["Hf", 0.5038, 0.6956, 0.6875], ["O", 0.3725, 0.8797, 0.4552], ["O", 0.4241, 0.842, 0.8173], ["O", 0.897, 0.8522, 0.9749], ["O", 0.0167, 0.559, 0.4904], ["O", 0.7558, 0.2853, 0.8908], ["O", 0.1652, 0.8824, 0.7268], ["O", 0.2394, 0.4795, 0.5296], ["O", 0.875, 0.3849, 0.4567], ["O", 0.4077, 0.8146, 0.6445], ["Ga", 0.8409, 0.4254, 0.9087], ["O", 0.0925, 0.244, 0.8467], ["O", 0.2514, 0.3098, 0.8995], ["O", 0.4209, 0.2714, 0.648], ["O", 0.3984, 0.3502, 0.9725], ["Hf", 0.13, 0.1419, 0.9011], ["O", 0.6291, 0.3412, 0.7266], ["O", 0.7304, 0.0087, 0.5544], ["O", 0.2869, 0.6169, 0.7803], ["O", 0.6848, 0.5057, 0.5642], ["Hf", 0.3667, 0.9562, 0.9188], ["Hf", 0.6512, 0.8793, 0.6034], ["O", 0.4305, 0.8441, 0.7258], ["O", 0.8183, 0.7914, 0.4701], ["O", 0.5469, 0.7004, 0.9598], ["Hf", 0.4906, 0.9765, 0.6823], ["O", 0.8119, 0.8933, 0.6266], ["O", 0.4879, 0.488, 0.5007], ["O", 0.5611, 0.0503, 0.7969], ["O", 0.932, 0.7746, 0.5608], ["O", 0.3405, 0.4908, 0.8512], ["O", 0.9629, 0.0283, 0.6815], ["O", 0.0678, 0.6568, 0.9756], ["O", 0.315, 0.7938, 0.9019], ["O", 0.0043, 0.6571, 0.7946], ["O", 0.2895, 0.054, 0.7871], ["O", 0.5034, 0.5588, 0.7395], ["O", 0.125, 0.855, 0.6334], ["Hf", 0.6349, 0.1643, 0.7498], ["O", 0.6743, 0.0588, 0.7], ["Ga", 0.6268, 0.3841, 0.86], ["O", 0.0374, 0.0881, 0.7855], ["O", 0.7577, 0.0115, 0.9435], ["Ga", 0.1259, 0.568, 0.7657], ["Ga", 0.0169, 0.7401, 0.6093], ["O", 0.5189, 0.9915, 0.8819], ["Hf", 0.6301, 0.1339, 0.5268], ["O", 0.9124, 0.8563, 0.8299], ["Ga", 0.1464, 0.6115, 0.524], ["Hf", 0.2983, 0.8035, 0.5941], ["Hf", 0.1354, 0.99, 0.6803], ["Ga", 0.6591, 0.4932, 0.7555], ["O", 0.725, 0.2195, 0.484], ["O", 0.6633, 0.3933, 0.6366], ["O", 0.9081, 0.6196, 0.6388], ["O", 0.1558, 0.614, 0.8659], ["Hf", 0.5734, 0.6429, 0.5421], ["O", 0.6763, 0.761, 0.7941], ["O", 0.4604, 0.114, 0.9467], ["O", 0.2623, 0.5262, 0.9422], ["O", 0.9543, 0.9915, 0.4913], ["O", 0.2179, 0.0257, 0.9531], ["O", 0.615, 0.6934, 0.6075], ["Hf", 0.1713, 0.2007, 0.7817], ["Ga", 0.3753, 0.4217, 0.9111], ["Hf", 0.2947, 0.8799, 0.7713], ["O", 0.3677, 0.3685, 0.7242], ["O", 0.7438, 0.5146, 0.8684], ["Hf", 0.3751, 0.1252, 0.5994], ["O", 0.2123, 0.7299, 0.4895], ["O", 0.8075, 0.5695, 0.7503], ["Hf", 0.3871, 0.4515, 0.783], ["O", 0.1527, 0.6807, 0.5785], ["O", 0.3855, 0.8772, 0.9845], ["O", 0.6263, 0.844, 0.674], ["O", 0.5178, 0.6903, 0.8633], ["O", 0.5716, 0.432, 0.805], ["Ga", 0.9184, 0.6065, 0.7016], ["O", 0.0444, 0.2108, 0.9531], ["Hf", 0.6449, 0.1355, 0.9084], ["O", 0.5356, 0.0382, 0.4843], ["O", 0.3499, 0.2697, 0.8049], ["Hf", 0.7313, 0.5651, 0.6255]]}, "structure_after_r2scan": {"lattice_angstrom": [[10.99, 0.0, 0.0], [0.0, 10.99, 0.0], [0.0, 0.0, 31.034]], "sites_fractional": [["Si", 0.0131, 0.0312, 0.4475], ["Si", 0.2277, 0.2216, 0.4379], ["Si", 0.9708, 0.4903, 0.4474], ["Si", 0.2655, 0.7762, 0.446], ["Si", 0.4693, 0.9827, 0.4432], ["Si", 0.7767, 0.2769, 0.4408], ["Si", 0.5183, 0.5283, 0.4509], ["Si", 0.7271, 0.7262, 0.4383], ["Ge", 0.1176, 0.3794, 0.4019], ["Si", 0.3707, 0.1196, 0.3954], ["Ge", 0.1138, 0.8757, 0.4027], ["Si", 0.375, 0.6296, 0.4032], ["Ge", 0.6168, 0.3783, 0.4029], ["Si", 0.8796, 0.1317, 0.3983], ["Ge", 0.6161, 0.8754, 0.3993], ["Si", 0.8696, 0.6191, 0.3969], ["Si", 0.0014, 0.253, 0.354], ["Ge", 0.2433, 0.9936, 0.3536], ["Si", 0.9964, 0.7481, 0.3555], ["Ge", 0.2517, 0.5018, 0.3567], ["Si", 0.4981, 0.2494, 0.3555], ["Ge", 0.7509, 0.0016, 0.3556], ["Si", 0.4959, 0.7471, 0.3547], ["Ge", 0.7451, 0.4956, 0.3535], ["Si", 0.1236, 0.1264, 0.3099], ["Si", 0.3764, 0.3736, 0.3099], ["Si", 0.1236, 0.6264, 0.3099], ["Si", 0.3764, 0.8736, 0.3099], ["Si", 0.6236, 0.1264, 0.3099], ["Si", 0.8764, 0.3736, 0.3099], ["Si", 0.6236, 0.6264, 0.3099], ["Si", 0.8764, 0.8736, 0.3099], ["Si", 0.9986, 0.0014, 0.2666], ["Si", 0.2514, 0.2486, 0.2666], ["Si", 0.9986, 0.5014, 0.2666], ["Si", 0.2514, 0.7486, 0.2666], ["Si", 0.4986, 0.0014, 0.2666], ["Si", 0.7514, 0.2486, 0.2666], ["Si", 0.4986, 0.5014, 0.2666], ["Si", 0.7514, 0.7486, 0.2666], ["Ge", 0.1236, 0.3736, 0.2223], ["Si", 0.3764, 0.1264, 0.2223], ["Ge", 0.1236, 0.8736, 0.2223], ["Si", 0.3764, 0.6264, 0.2223], ["Ge", 0.6236, 0.3736, 0.2223], ["Si", 0.8764, 0.1264, 0.2223], ["Ge", 0.6236, 0.8736, 0.2223], ["Si", 0.8764, 0.6264, 0.2223], ["Si", 0.9986, 0.2486, 0.1771], ["Ge", 0.2514, 0.0014, 0.1771], ["Si", 0.9986, 0.7486, 0.1771], ["Ge", 0.2514, 0.5014, 0.1771], ["Si", 0.4986, 0.2486, 0.1771], ["Ge", 0.7514, 0.0014, 0.1771], ["Si", 0.4986, 0.7486, 0.1771], ["Ge", 0.7514, 0.5014, 0.1771], ["Si", 0.1236, 0.1264, 0.1328], ["Si", 0.3764, 0.3736, 0.1328], ["Si", 0.1236, 0.6264, 0.1328], ["Si", 0.3764, 0.8736, 0.1328], ["Si", 0.6236, 0.1264, 0.1328], ["Si", 0.8764, 0.3736, 0.1328], ["Si", 0.6236, 0.6264, 0.1328], ["Si", 0.8764, 0.8736, 0.1328], ["Si", 0.0006, 0.0013, 0.0895], ["Si", 0.2536, 0.2486, 0.0883], ["Si", 0.0055, 0.4991, 0.0889], ["Si", 0.2509, 0.7438, 0.0894], ["Si", 0.5047, 0.0004, 0.0891], ["Si", 0.7509, 0.2464, 0.0883], ["Si", 0.5031, 0.5001, 0.0895], ["Si", 0.749, 0.7478, 0.0904], ["Ge", 0.1275, 0.3704, 0.0415], ["Si", 0.3918, 0.1343, 0.0453], ["Ge", 0.1179, 0.8655, 0.0464], ["Si", 0.3797, 0.6225, 0.0451], ["Ge", 0.6146, 0.3624, 0.0436], ["Si", 0.8823, 0.126, 0.0434], ["Ge", 0.6252, 0.8689, 0.0436], ["Si", 0.875, 0.6249, 0.0484], ["Si", 0.982, 0.2676, 0.9978], ["Ge", 0.2656, 0.9881, 0.0091], ["Si", 0.9803, 0.7543, 0.0024], ["Ge", 0.2862, 0.4721, 0.9971], ["Si", 0.4839, 0.2241, 0.9826], ["Ge", 0.781, 0.9727, 0.9996], ["Si", 0.479, 0.7646, 0.001], ["Ge", 0.7701, 0.4776, 0.0043], ["O", 0.0522, 0.5543, 0.7134], ["O", 0.9938, 0.4607, 0.9011], ["Ga", 0.0347, 0.7593, 0.841], ["Hf", 0.4105, 0.1275, 0.8325], ["Hf", 0.8295, 0.8859, 0.5251], ["O", 0.2986, 0.9719, 0.5725], ["Hf", 0.4871, 0.4192, 0.6758], ["O", 0.4071, 0.5681, 0.6566], ["O", 0.5281, 0.4625, 0.9057], ["O", 0.6259, 0.2388, 0.9676], ["O", 0.8796, 0.3677, 0.9829], ["O", 0.526, 0.2366, 0.8672], ["Ga", 0.6778, 0.3477, 0.5751], ["Hf", 0.8497, 0.0561, 0.8055], ["O", 0.6388, 0.5924, 0.682], ["O", 0.2894, 0.0604, 0.6578], ["O", 0.8666, 0.7751, 0.7116], ["O", 0.6217, 0.6384, 0.4637], ["Hf", 0.7945, 0.9398, 0.6907], ["O", 0.9972, 0.0188, 0.8948], ["Hf", 0.1471, 0.4139, 0.8602], ["O", 0.7963, 0.9432, 0.7593], ["O", 0.2445, 0.2403, 0.5688], ["O", 0.439, 0.1308, 0.7195], ["Hf", 0.3135, 0.6949, 0.8507], ["O", 0.7009, 0.7906, 0.8901], ["Hf", 0.6268, 0.6265, 0.9084], ["O", 0.653, 0.8091, 0.5379], ["O", 0.1804, 0.8175, 0.823], ["O", 0.964, 0.7501, 0.8961], ["Hf", 0.5763, 0.8432, 0.8412], ["O", 0.7605, 0.194, 0.7814], ["Ga", 0.3128, 0.2233, 0.6968], ["Hf", 0.855, 0.9064, 0.8989], ["O", 0.1267, 0.1252, 0.4564], ["O", 0.3113, 0.2786, 0.475], ["O", 0.1401, 0.4096, 0.7929], ["O", 0.1625, 0.1779, 0.7177], ["Hf", 0.3356, 0.349, 0.5315], ["O", 0.4773, 0.226, 0.555], ["O", 0.7566, 0.536, 0.9504], ["Hf", 0.8289, 0.7603, 0.7763], ["O", 0.5188, 0.0276, 0.6176], ["O", 0.751, 0.0323, 0.863], ["O", 0.4011, 0.7166, 0.5566], ["O", 0.2798, 0.0627, 0.8764], ["Ga", 0.049, 0.618, 0.9179], ["Hf", 0.4841, 0.7027, 0.6888], ["O", 0.3693, 0.8795, 0.4563], ["O", 0.4074, 0.835, 0.8164], ["O", 0.8897, 0.854, 0.977], ["O", 0.011, 0.5559, 0.4906], ["O", 0.7447, 0.288, 0.8912], ["O", 0.1459, 0.8916, 0.7285], ["O", 0.2339, 0.4854, 0.5322], ["O", 0.8712, 0.3821, 0.4569], ["O", 0.3879, 0.82, 0.6452], ["Ga", 0.8293, 0.4258, 0.9082], ["O", 0.0858, 0.2405, 0.85], ["O", 0.2466, 0.3105, 0.9009], ["O", 0.395, 0.2789, 0.6465], ["O", 0.3955, 0.3476, 0.9753], ["Hf", 0.126, 0.1398, 0.9043], ["O", 0.6109, 0.3527, 0.7228], ["O", 0.7186, 0.0175, 0.5554], ["O", 0.2674, 0.6161, 0.7815], ["O", 0.6802, 0.5218, 0.5613], ["Hf", 0.364, 0.9573, 0.9195], ["Hf", 0.6339, 0.8877, 0.6026], ["O", 0.4107, 0.8533, 0.7264], ["O", 0.8143, 0.789, 0.4723], ["O", 0.5433, 0.6988, 0.9612], ["Hf", 0.4698, 0.9822, 0.6818], ["O", 0.7928, 0.8982, 0.6272], ["O", 0.4802, 0.493, 0.5002], ["O", 0.541, 0.069, 0.7948], ["O", 0.9138, 0.7802, 0.5623], ["O", 0.3281, 0.4928, 0.8519], ["O", 0.944, 0.033, 0.6829], ["O", 0.0587, 0.6617, 0.9734], ["O", 0.3059, 0.7971, 0.9026], ["O", 0.9872, 0.6621, 0.7949], ["O", 0.2702, 0.0583, 0.79], ["O", 0.4873, 0.5698, 0.7415], ["O", 0.1075, 0.8578, 0.6346], ["Hf", 0.6122, 0.1762, 0.7468], ["O", 0.6539, 0.0637, 0.6994], ["Ga", 0.616, 0.3861, 0.8591], ["O", 0.0124, 0.0986, 0.7869], ["O", 0.745, 0.0102, 0.9451], ["Ga", 0.1074, 0.5666, 0.7674], ["Ga", 0.0022, 0.7428, 0.6097], ["O", 0.5137, 0.991, 0.8806], ["Hf", 0.6204, 0.1417, 0.5275], ["O", 0.8971, 0.8665, 0.8293], ["Ga", 0.138, 0.6137, 0.524], ["Hf", 0.282, 0.8072, 0.5941], ["Hf", 0.1161, 0.9945, 0.6806], ["Ga", 0.6428, 0.5007, 0.7536], ["O", 0.7196, 0.2116, 0.4822], ["O", 0.6349, 0.4057, 0.6308], ["O", 0.8924, 0.6241, 0.6397], ["O", 0.1402, 0.615, 0.8673], ["Hf", 0.56, 0.6545, 0.5405], ["O", 0.6616, 0.7589, 0.795], ["O", 0.4597, 0.1138, 0.9469], ["O", 0.2672, 0.5268, 0.9443], ["O", 0.9476, 0.9935, 0.4916], ["O", 0.2199, 0.0291, 0.9558], ["O", 0.6006, 0.7015, 0.6056], ["Hf", 0.152, 0.2038, 0.783], ["Ga", 0.3693, 0.4223, 0.9114], ["Hf", 0.276, 0.886, 0.7726], ["O", 0.3508, 0.3752, 0.724], ["O", 0.7343, 0.5167, 0.8679], ["Hf", 0.3548, 0.1281, 0.5982], ["O", 0.2034, 0.731, 0.489], ["O", 0.7924, 0.5748, 0.7492], ["Hf", 0.3739, 0.4556, 0.7828], ["O", 0.1372, 0.6854, 0.5782], ["O", 0.386, 0.8774, 0.9855], ["O", 0.6056, 0.8492, 0.6736], ["O", 0.5023, 0.6856, 0.865], ["O", 0.5594, 0.4307, 0.8037], ["Ga", 0.9051, 0.6124, 0.7018], ["O", 0.0425, 0.2151, 0.9553], ["Hf", 0.6372, 0.1377, 0.9091], ["O", 0.5245, 0.0439, 0.4858], ["O", 0.3348, 0.2762, 0.8053], ["Hf", 0.7145, 0.5753, 0.6252]]}, "definitions": "The barrier for holes is the channel's valence edge less the insulator's, and that for electrons is the insulator's conduction edge less the channel's. By our own rule, the glass's valence edge passes over one filled level for every 20 anions, which in oxides usually puts it 0.2 to 0.7 eV under the highest, and with nitrogen can put it further. Its conduction edge passes over up to as many empty levels that are spread over fewer than ten atoms.", "run_times": ["r²SCAN and HSE06 on the channel's crystal in our DFT code (8 atoms): 120 s on 16 vCPUs (Intel Xeon).", "melt, quench and vibrations of the glass with PET-MAD, 6 runs (114 atoms): 1,248 to 3,515 s each on 4 vCPUs (AMD EPYC, Intel Xeon).", "r²SCAN relaxation of the glass in our DFT code, 6 runs (114 atoms): 141 to 385 s each on 16 vCPUs (AMD EPYC).", "levels of the glass in our DFT code, once with HSE06 and twice with dielectric-dependent PBE0, 6 runs (114 atoms): 635 to 1,113 s each on 16 vCPUs (AMD EPYC, Intel Xeon).", "melt and quench of the insulator on the channel with PET-MAD, 10 runs (218 atoms): 560 to 1,276 s each on 16 vCPUs (AMD EPYC, Intel Xeon).", "r²SCAN relaxation of the stack in our DFT code, 10 runs (218 atoms): 152 to 430 s each on 16 vCPUs (AMD EPYC, Intel Xeon)."]}